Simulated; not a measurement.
{"formula": "NH4MnPO4·H2O", "space_group": "Pmn2_1", "property": "band gap", "method": {"name": "HSE06, without phonons or spin–orbit coupling", "program": "dft", "known_error": "We have no test on such salts of divalent manganese, and in our tests on ten ionic halides without moments, to which it gave 4 to 6 eV, HSE06 was 1.1 to 2.6 eV narrower than the measured band gap."}, "notes": ["Excitations within a partly filled d shell can absorb light far below this gap.", "Coordinates of k are in the reciprocal axes of the conventional cell.", "The remaining notes are on the crystal's structure and ground state.", "r²SCAN+U+rVV10 can choose the wrong magnetic order, or give one to a crystal that really has none."], "values": {"band_gap_eV": 4.94, "gap_type": "indirect", "valence_top_at": "zone-boundary point k = (0, 0, 0.5)", "conduction_bottom_at": "Γ", "least_direct_gap_eV": 4.99, "least_direct_gap_at": "Γ", "sizes_of_the_largest_moments_within_atomic_spheres_μB": {"Mn": 4.23}}, "structure": {"cell": {"a": 5.701, "b": 8.806, "c": 4.826}, "sites": [["N", "2a", 0, 0.0271, 0], ["H", "2a", 0, 0.9576, 0.1754], ["H", "2a", 0, 0.9623, 0.8184], ["H", "4b", 0.1358, 0.3013, 0.566], ["H", "4b", 0.1487, 0.0929, 1.004], ["Mn", "2a", 0, 0.4753, 0.1212], ["P", "2a", 0, 0.7005, 0.5533], ["O", "2a", 0, 0.2885, 0.4448], ["O", "2a", 0, 0.6689, 0.8628], ["O", "2a", 0, 0.8728, 0.501], ["O", "4b", 0.2164, 0.6263, 0.4087]], "relaxed_in": "r²SCAN+U+rVV10 (U = 1.7 eV on Mn)", "starting_structure": "a measured one, of the deuterated compound, from the Crystallography Open Database"}, "ground_state": {"method": "r²SCAN+U+rVV10", "program": "dft", "energy_above_hull_meV_per_atom": 0, "band_gap_eV": 3.79, "magnetic_order": "antiferromagnetic"}, "run_times": {"this_property": ["HSE06 single point with band energies (28 atoms, 24 k-points, bands at 4 k-points, spin-polarised): 56 s on 16 vCPUs (AMD EPYC)."]}}